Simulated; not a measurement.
{"formula": "LiScSiO4", "space_group": "Pnma", "property": "infrared spectrum", "method": {"name": "r²SCAN, from the harmonic vibrations at Γ and the Born charges", "program": "dft", "known_error": "In our tests of r²SCAN on 200 measured infrared and Raman lines of 41 crystals, half of the frequencies were within 1.6% and nine in ten within 7%, soft ones worst, but no intensity was compared with a measurement."}, "notes": ["By symmetry, the optical modes are 11Ag + 7B1g + 11B2g + 7B3g, seen in Raman spectra alone; 13B1u + 9B2u + 13B3u, seen in infrared spectra alone; and 10Au, seen in neither.", "Only a few kinds of bond are examined in naming a mode's motion, so it may also stretch others.", "The lines are at their harmonic, transverse frequencies. Stability away from Γ wasn't calculated. Intensities are areas, averaged over directions and for a mole of the formula as it's written. A relative one has the largest as 100, and is null where symmetry forbids the line. Brackets give the direction of the field that is absorbed. Only the main shares of the kinetic energy are given.", "The remaining notes are on the crystal's structure and ground state.", "The gap in r²SCAN is typically 20 to 30% too narrow, by our tests."], "caution": "Some of these results are doubtful; see the notes after them.", "structure": {"cell": {"a": 10.414, "b": 5.97, "c": 4.807}, "sites": [["Li", "4a", 0, 0, 0], ["Sc", "4c", 0.2256, 0.25, 0.4924], ["Si", "4c", 0.4094, 0.25, 0.9314], ["O", "4c", 0.0528, 0.25, 0.699], ["O", "4c", 0.4004, 0.25, 0.2646], ["O", "8d", 0.1679, 0.5393, 0.2824]], "relaxed_in": "r²SCAN", "starting_structure": "a measured one from the Crystallography Open Database"}, "values": {"infrared_active_lines": 35, "strongest_line_cm-1": 809, "its_intensity_km_per_mol": 839, "total_intensity_km_per_mol": 5807, "highest_polar_longitudinal_frequency_cm-1": 1085, "lines": [{"frequency_cm-1": 111, "symmetry": "Ag", "relative_intensity": null, "raman_active": true, "kinetic_energy": "O 44%, Sc 40%, Si 16%"}, {"frequency_cm-1": 124, "symmetry": "B3g", "relative_intensity": null, "raman_active": true, "kinetic_energy": "Sc 50%, O 38%"}, {"frequency_cm-1": 130, "symmetry": "Au", "relative_intensity": null, "raman_active": false, "kinetic_energy": "O 37%, Li 35%, Si 19%"}, {"frequency_cm-1": 173, "symmetry": "B2u (∥ b)", "relative_intensity": 0, "raman_active": false, "kinetic_energy": "Li 78%, O 17%"}, {"frequency_cm-1": 177, "symmetry": "B3g", "relative_intensity": null, "raman_active": true, "kinetic_energy": "O 85%", "motion": "turns SiO₄ groups"}, {"frequency_cm-1": 178, "symmetry": "B1g", "relative_intensity": null, "raman_active": true, "kinetic_energy": "O 99%", "motion": "turns SiO₄ groups"}, {"frequency_cm-1": 183, "symmetry": "B3u (∥ a)", "relative_intensity": 0, "raman_active": false, "kinetic_energy": "O 50%, Si 32%, Li 16%", "motion": "shifts SiO₄ groups"}, {"frequency_cm-1": 189, "symmetry": "B2g", "relative_intensity": null, "raman_active": true, "kinetic_energy": "O 45%, Sc 35%, Si 20%", "motion": "shifts SiO₄ groups"}, {"frequency_cm-1": 197, "symmetry": "Ag", "relative_intensity": null, "raman_active": true, "kinetic_energy": "Sc 42%, O 34%, Si 24%"}, {"frequency_cm-1": 201, "symmetry": "Au", "relative_intensity": null, "raman_active": false, "kinetic_energy": "O 49%, Li 37%"}, {"frequency_cm-1": 208, "symmetry": "B2g", "relative_intensity": null, "raman_active": true, "kinetic_energy": "O 45%, Sc 31%, Si 24%", "motion": "shifts SiO₄ groups"}, {"frequency_cm-1": 210, "symmetry": "B1g", "relative_intensity": null, "raman_active": true, "kinetic_energy": "O 40%, Si 39%, Sc 20%", "motion": "shifts SiO₄ groups"}, {"frequency_cm-1": 212, "symmetry": "B1u (∥ c)", "relative_intensity": 0, "raman_active": false, "kinetic_energy": "O 46%, Sc 33%, Li 21%"}, {"frequency_cm-1": 221, "symmetry": "Au", "relative_intensity": null, "raman_active": false, "kinetic_energy": "O 51%, Li 39%"}, {"frequency_cm-1": 223, "symmetry": "B2u (∥ b)", "relative_intensity": 28, "raman_active": false, "kinetic_energy": "O 47%, Li 27%, Sc 23%"}, {"frequency_cm-1": 232, "symmetry": "B3u (∥ a)", "relative_intensity": 41, "raman_active": false, "kinetic_energy": "Li 59%, Sc 19%, O 16%"}, {"frequency_cm-1": 239, "symmetry": "B2u (∥ b)", "relative_intensity": 0, "raman_active": false, "kinetic_energy": "Li 55%, O 38%"}, {"frequency_cm-1": 243, "symmetry": "Au", "relative_intensity": null, "raman_active": false, "kinetic_energy": "Li 75%"}, {"frequency_cm-1": 244, "symmetry": "B3u (∥ a)", "relative_intensity": 0, "raman_active": false, "kinetic_energy": "Sc 45%, Li 36%, O 18%"}, {"frequency_cm-1": 253, "symmetry": "B1u (∥ c)", "relative_intensity": 2, "raman_active": false, "kinetic_energy": "Sc 34%, Li 24%, O 22%"}, {"frequency_cm-1": 262, "symmetry": "Ag", "relative_intensity": null, "raman_active": true, "kinetic_energy": "Sc 46%, O 46%"}, {"frequency_cm-1": 270, "symmetry": "B3g", "relative_intensity": null, "raman_active": true, "kinetic_energy": "O 63%, Sc 22%, Si 15%"}, {"frequency_cm-1": 272, "symmetry": "B2u (∥ b)", "relative_intensity": 23, "raman_active": false, "kinetic_energy": "O 44%, Li 28%, Sc 23%"}, {"frequency_cm-1": 274, "symmetry": "Au", "relative_intensity": null, "raman_active": false, "kinetic_energy": "O 54%, Sc 33%"}, {"frequency_cm-1": 274, "symmetry": "B1u (∥ c)", "relative_intensity": 17, "raman_active": false, "kinetic_energy": "Sc 46%, Li 31%, O 18%"}, {"frequency_cm-1": 278, "symmetry": "B2g", "relative_intensity": null, "raman_active": true, "kinetic_energy": "O 73%, Sc 19%"}, {"frequency_cm-1": 279, "symmetry": "B1g", "relative_intensity": null, "raman_active": true, "kinetic_energy": "O 55%, Sc 44%"}, {"frequency_cm-1": 294, "symmetry": "B1u (∥ c)", "relative_intensity": 2, "raman_active": false, "kinetic_energy": "Li 51%, O 33%"}, {"frequency_cm-1": 296, "symmetry": "B3g", "relative_intensity": null, "raman_active": true, "kinetic_energy": "O 85%", "motion": "bends SiO₄ groups"}, {"frequency_cm-1": 315, "symmetry": "Ag", "relative_intensity": null, "raman_active": true, "kinetic_energy": "O 62%, Sc 31%", "motion": "stretches Sc–O"}, {"frequency_cm-1": 321, "symmetry": "B3u (∥ a)", "relative_intensity": 20, "raman_active": false, "kinetic_energy": "O 41%, Sc 32%, Li 27%"}, {"frequency_cm-1": 322, "symmetry": "B1u (∥ c)", "relative_intensity": 15, "raman_active": false, "kinetic_energy": "Li 35%, O 27%, Si 23%"}, {"frequency_cm-1": 326, "symmetry": "B1g", "relative_intensity": null, "raman_active": true, "kinetic_energy": "O 90%", "motion": "bends SiO₄ groups"}, {"frequency_cm-1": 340, "symmetry": "B2u (∥ b)", "relative_intensity": 24, "raman_active": false, "kinetic_energy": "Li 66%, O 31%"}, {"frequency_cm-1": 341, "symmetry": "Au", "relative_intensity": null, "raman_active": false, "kinetic_energy": "Li 75%, O 21%"}, {"frequency_cm-1": 346, "symmetry": "Ag", "relative_intensity": null, "raman_active": true, "kinetic_energy": "O 63%, Sc 23%", "motion": "stretches Sc–O"}, {"frequency_cm-1": 351, "symmetry": "B3u (∥ a)", "relative_intensity": 9, "raman_active": false, "kinetic_energy": "O 47%, Li 41%"}, {"frequency_cm-1": 351, "symmetry": "B2g", "relative_intensity": null, "raman_active": true, "kinetic_energy": "O 54%, Sc 36%", "motion": "stretches Sc–O"}, {"frequency_cm-1": 364, "symmetry": "B2u (∥ b)", "relative_intensity": 3, "raman_active": false, "kinetic_energy": "O 72%, Li 21%", "motion": "turns SiO₄ groups"}, {"frequency_cm-1": 365, "symmetry": "B1u (∥ c)", "relative_intensity": 60, "raman_active": false, "kinetic_energy": "Li 55%, O 38%"}, {"frequency_cm-1": 390, "symmetry": "Au", "relative_intensity": null, "raman_active": false, "kinetic_energy": "O 74%"}, {"frequency_cm-1": 399, "symmetry": "B2g", "relative_intensity": null, "raman_active": true, "kinetic_energy": "Sc 55%, O 27%, Si 18%", "motion": "stretches Sc–O"}, {"frequency_cm-1": 399, "symmetry": "B3u (∥ a)", "relative_intensity": 37, "raman_active": false, "kinetic_energy": "O 47%, Li 38%"}, {"frequency_cm-1": 421, "symmetry": "Ag", "relative_intensity": null, "raman_active": true, "kinetic_energy": "O 86%", "motion": "bends SiO₄ groups"}, {"frequency_cm-1": 424, "symmetry": "B3u (∥ a)", "relative_intensity": 17, "raman_active": false, "kinetic_energy": "Li 56%, Sc 31%"}, {"frequency_cm-1": 429, "symmetry": "B3g", "relative_intensity": null, "raman_active": true, "kinetic_energy": "O 89%", "motion": "stretches Sc–O"}, {"frequency_cm-1": 433, "symmetry": "B2g", "relative_intensity": null, "raman_active": true, "kinetic_energy": "O 94%", "motion": "bends SiO₄ groups"}, {"frequency_cm-1": 442, "symmetry": "B1u (∥ c)", "relative_intensity": 0, "raman_active": false, "kinetic_energy": "Li 49%, O 35%"}, {"frequency_cm-1": 445, "symmetry": "B1g", "relative_intensity": null, "raman_active": true, "kinetic_energy": "O 87%", "motion": "stretches Sc–O"}, {"frequency_cm-1": 445, "symmetry": "Au", "relative_intensity": null, "raman_active": false, "kinetic_energy": "O 98%", "motion": "stretches Sc–O"}, {"frequency_cm-1": 447, "symmetry": "B2u (∥ b)", "relative_intensity": 47, "raman_active": false, "kinetic_energy": "O 92%", "motion": "bends SiO₄ groups"}, {"frequency_cm-1": 471, "symmetry": "B2u (∥ b)", "relative_intensity": 5, "raman_active": false, "kinetic_energy": "O 52%, Si 30%, Li 16%", "motion": "bends SiO₄ groups"}, {"frequency_cm-1": 474, "symmetry": "B1u (∥ c)", "relative_intensity": 16, "raman_active": false, "kinetic_energy": "O 92%", "motion": "bends SiO₄ groups"}, {"frequency_cm-1": 483, "symmetry": "B3u (∥ a)", "relative_intensity": 1, "raman_active": false, "kinetic_energy": "O 74%", "motion": "bends SiO₄ groups"}, {"frequency_cm-1": 500, "symmetry": "Au", "relative_intensity": null, "raman_active": false, "kinetic_energy": "O 44%, Sc 24%, Si 17%"}, {"frequency_cm-1": 534, "symmetry": "B3g", "relative_intensity": null, "raman_active": true, "kinetic_energy": "O 79%, Si 20%", "motion": "bends SiO₄ groups"}, {"frequency_cm-1": 541, "symmetry": "B1u (∥ c)", "relative_intensity": 4, "raman_active": false, "kinetic_energy": "O 72%", "motion": "bends SiO₄ groups"}, {"frequency_cm-1": 545, "symmetry": "Ag", "relative_intensity": null, "raman_active": true, "kinetic_energy": "O 75%, Si 20%", "motion": "bends SiO₄ groups"}, {"frequency_cm-1": 547, "symmetry": "B1g", "relative_intensity": null, "raman_active": true, "kinetic_energy": "O 74%", "motion": "bends SiO₄ groups"}, {"frequency_cm-1": 569, "symmetry": "B3u (∥ a)", "relative_intensity": 0, "raman_active": false, "kinetic_energy": "O 67%, Si 18%", "motion": "bends SiO₄ groups"}, {"frequency_cm-1": 590, "symmetry": "B2g", "relative_intensity": null, "raman_active": true, "kinetic_energy": "O 70%, Sc 16%", "motion": "bends SiO₄ groups"}, {"frequency_cm-1": 592, "symmetry": "Ag", "relative_intensity": null, "raman_active": true, "kinetic_energy": "O 77%, Si 23%", "motion": "bends SiO₄ groups"}, {"frequency_cm-1": 608, "symmetry": "B1u (∥ c)", "relative_intensity": 16, "raman_active": false, "kinetic_energy": "O 63%, Si 23%", "motion": "bends SiO₄ groups"}, {"frequency_cm-1": 641, "symmetry": "B3u (∥ a)", "relative_intensity": 16, "raman_active": false, "kinetic_energy": "O 67%, Si 22%", "motion": "bends SiO₄ groups"}, {"frequency_cm-1": 655, "symmetry": "B2g", "relative_intensity": null, "raman_active": true, "kinetic_energy": "O 81%, Si 15%", "motion": "bends SiO₄ groups"}, {"frequency_cm-1": 809, "symmetry": "B2u (∥ b)", "relative_intensity": 100, "raman_active": false, "kinetic_energy": "O 63%, Si 37%", "motion": "stretches Si–O antisymmetrically"}, {"frequency_cm-1": 816, "symmetry": "B3g", "relative_intensity": null, "raman_active": true, "kinetic_energy": "O 60%, Si 40%", "motion": "stretches Si–O antisymmetrically"}, {"frequency_cm-1": 822, "symmetry": "Au", "relative_intensity": null, "raman_active": false, "kinetic_energy": "O 58%, Si 40%", "motion": "stretches Si–O antisymmetrically"}, {"frequency_cm-1": 830, "symmetry": "B1g", "relative_intensity": null, "raman_active": true, "kinetic_energy": "O 55%, Si 43%", "motion": "stretches Si–O antisymmetrically"}, {"frequency_cm-1": 847, "symmetry": "B1u (∥ c)", "relative_intensity": 2, "raman_active": false, "kinetic_energy": "O 97%", "motion": "stretches Si–O symmetrically"}, {"frequency_cm-1": 852, "symmetry": "B3u (∥ a)", "relative_intensity": 5, "raman_active": false, "kinetic_energy": "O 97%", "motion": "stretches Si–O symmetrically"}, {"frequency_cm-1": 853, "symmetry": "Ag", "relative_intensity": null, "raman_active": true, "kinetic_energy": "O 93%", "motion": "stretches Si–O"}, {"frequency_cm-1": 874, "symmetry": "B2g", "relative_intensity": null, "raman_active": true, "kinetic_energy": "O 91%", "motion": "stretches Si–O"}, {"frequency_cm-1": 902, "symmetry": "B2g", "relative_intensity": null, "raman_active": true, "kinetic_energy": "O 60%, Si 39%", "motion": "stretches Si–O antisymmetrically"}, {"frequency_cm-1": 903, "symmetry": "Ag", "relative_intensity": null, "raman_active": true, "kinetic_energy": "O 64%, Si 36%", "motion": "stretches Si–O antisymmetrically"}, {"frequency_cm-1": 927, "symmetry": "B3u (∥ a)", "relative_intensity": 91, "raman_active": false, "kinetic_energy": "O 64%, Si 35%", "motion": "stretches Si–O antisymmetrically"}, {"frequency_cm-1": 956, "symmetry": "B1u (∥ c)", "relative_intensity": 67, "raman_active": false, "kinetic_energy": "O 56%, Si 43%", "motion": "stretches Si–O antisymmetrically"}, {"frequency_cm-1": 968, "symmetry": "Ag", "relative_intensity": null, "raman_active": true, "kinetic_energy": "O 56%, Si 44%", "motion": "stretches Si–O antisymmetrically"}, {"frequency_cm-1": 985, "symmetry": "B3u (∥ a)", "relative_intensity": 12, "raman_active": false, "kinetic_energy": "O 53%, Si 46%", "motion": "stretches Si–O antisymmetrically"}, {"frequency_cm-1": 995, "symmetry": "B2g", "relative_intensity": null, "raman_active": true, "kinetic_energy": "O 59%, Si 41%", "motion": "stretches Si–O antisymmetrically"}, {"frequency_cm-1": 1056, "symmetry": "B1u (∥ c)", "relative_intensity": 10, "raman_active": false, "kinetic_energy": "O 57%, Si 41%", "motion": "stretches Si–O antisymmetrically"}]}, "ground_state": {"method": "r²SCAN", "program": "dft", "energy_above_hull_meV_per_atom": 0, "magnetic_order": "none"}, "notes_on_the_results": {"notes": ["The second strongest line, at 927 cm⁻¹, is 91% as strong as the strongest, so a small error could make them change places.", "The Born charges, as means over directions and each element's atoms, are 1.13 for Li, 3.78 for Sc, 3.17 for Si and −2.02 for O. A line's dipole needn't follow from the mean Born charges, since their principal values run from −3.05 to −1.32 for O."]}, "run_times": {"this_property": ["r²SCAN DFPT Γ-point phonons, permittivity and Born charges with their ground state (28 atoms, 36 k-points, further k-points of its own for the field's response): 55 s on 16 vCPUs (AMD EPYC)."]}}